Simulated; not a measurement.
{"formula": "Ba2CoWO6", "space_group": "Fm-3m", "property": "a calculation that gave no result", "of": "the electronic and static permittivities, Born charges and optical vibrations at Γ", "method": {"name": "the dielectric response, starting from the crystal as relaxed in HSEsol", "program": "our DFT code", "in_general": "Perturbation theory gives the electronic permittivity and, except in most magnets, the Born charges. Where it can't take the ground state's functional, another stands in. Harmonic vibrations give the ions' part. Against measurements, r²SCAN's electronic permittivity was typically 5% off (HSE06's 2%), at worst 31% high or 66% low, and the top frequency 3%. Across 120 crystals, r²SCAN's static permittivity was typically 4% off below 20, and 21% above. Our DFT code gives the electrons' response and force constants. A repeat uses VASP. Our own scripts take slopes where runs give only forces or Berry phases, impose symmetry and sum rules, find the modes, and apply Gonze and Lee's formulas."}, "notes": ["Its times may leave out other runs that it had begun."], "structure": {"cell": {"a": 8.024}, "sites": [["Ba", "8c", 0.25, 0.25, 0.25], ["Co", "4a", 0, 0, 0], ["W", "4b", 0.5, 0.5, 0.5], ["O", "24e", 0.2621, 0, 0]], "relaxed_in": "HSEsol", "starting_structure": "a measured one from the Crystallography Open Database"}, "notes_on_the_results": {"notes": ["It stopped with an error."]}, "run_times": {"this_calculation": ["Our DFT code, HSEsol single point (10 atoms, 4×4×4 k-mesh, spin-polarised): 55 s on 16 vCPUs (AMD EPYC).", "Our DFT code, HSEsol DFPT Γ-point phonons with their ground state, stopped by an error (10 atoms, 3×3×3 k-mesh, spin-polarised): 15 s on 16 vCPUs (AMD EPYC).", "Our DFT code, HSEsol DFPT permittivity and Born charges with their ground state (10 atoms, 4×4×4 k-mesh, spin-polarised): 2.8 min on 32 vCPUs (Intel Xeon).", "Together these used 1.8 vCPU-hours."]}}